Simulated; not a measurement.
{"formula": "La2Cu3Zn", "space_group": "Fmmm", "property": "optical response and colour of a metal", "method": {"name": "r²SCAN", "program": "dft", "known_error": "In our tests on 21 metals, its reflectance near 633 nm missed the measured one by 4 percentage points in the median, but by 19 to 28 in copper, TiN and AuAl₂, and in an earlier test by 38 in VN."}, "notes": ["The spectrum is that of independent particles, without local fields or spin–orbit coupling. The free electrons' damping isn't calculated, but taken as 0.1 eV. The transitions between bands are smeared by 0.1 eV, and their lifetimes, which would smooth peaks and dips, are left out.", "A reflectance is a flat surface's at normal incidence, and the colour is that of its mirror reflection in daylight. They and ε are means over polarisations. The film is free-standing and has that mean ε, and the sunlight is AM1.5G. The sphere is far smaller than the wavelength, and a value for a range is a mean over photon energy. The dip is the lowest clear local minimum from 390 to 750 nm, and its place is only rough.", "r²SCAN puts the filled d bands of Cu too high, so any transitions from them begin too low, in a true metal by some tenths of an eV. r²SCAN misplaces the f levels of La, so the transitions from or to them are unreliable.", "The lowest plasmon is taken as the first energy at which ε₁ rises through zero with an ε₂ under 2, or under 5 if that zero is sharp. The strongest peak of energy loss can lie far higher. Over 8 eV ε₁ often grazes zero, so the plasmon can be many eV wide, and another zero could have counted. Its energy hasn't been tested against measurement."], "structure": {"cell": {"a": 7.734, "b": 8.72, "c": 15.088}, "sites": [["La", "8f", 0.25, 0.25, 0.25], ["La", "8g", 0.2443, 0, 0], ["Cu", "8i", 0, 0, 0.1662], ["Cu", "16m", 0, 0.2501, 0.0831], ["Zn", "8i", 0, 0, 0.3339]], "relaxed_in": "r²SCAN", "starting_structure": "a calculated one from the Alexandria database"}, "values": {"unscreened_plasma_energy_of_free_electrons_eV": 4.61, "least_unscreened_plasma_energy_over_polarisations_eV": 3.99, "polarisation_of_plasmon_and_onset": "along c", "lowest_plasmon_eV": 11.84, "interband_onset_eV": null, "reflectance_percent": {"450 nm": 42, "550 nm": 65, "633 nm": 78, "650 nm": 80}, "permittivity_at_633_nm": {"ε1": -13, "ε2": 7.5}, "dip_in_reflectance": {"wavelength_nm": 430, "reflectance_percent": 42}, "interband_ε2": {"0.5 eV": 71, "0.75 eV": 63, "1 eV": 51, "1.25 eV": 37, "1.5 eV": 21, "2 eV": 6.8, "3 eV": 8.5, "5 eV": 5.2}, "plasmonic_quality_−ε1/ε2_at_633_nm": 1.8, "colour_CIELAB": {"L*": 85, "a*": 4, "b*": 22, "C*": 22}, "sunlight_absorbed_by_an_opaque_piece_percent": 29, "daylight_through_a_10_nm_film_percent": 47, "width_of_hyperbolic_range_eV": 0.0, "absorption_of_a_small_sphere_in_water_um2_per_um3": {"400 to 700 nm": 29, "700 to 1350 nm": 2.8}, "mean_interband_ε2_from_800_to_2500_nm": 48}, "ground_state": {"method": "r²SCAN", "program": "dft", "energy_above_hull_meV_per_atom": 14, "magnetic_order": "none"}, "notes_on_the_results": {"notes": ["The free electrons' plasma energy is 4.61 eV (4.0 along a, 4.9 along b and 4.9 along c). The plasmon is given for light polarised along c, where the crystal conducts best. That polarisation's ε₁ first rises through zero at 4.67 eV, but with an ε₂ of 4.4 that is too damped to count as a plasmon. With such a loss a zero counts only if its width is under a fifth of its energy, and this one's width is 3.27 eV. The lowest zero that is sharp, or has little loss, is the plasmon at 11.84 eV.", "Up to 8 eV, the mean ε₂ of the transitions between bands has local peaks of 9.1 at 3.2 eV and 5.4 at 5.1 eV. For light polarised along c, the ε₂ of the transitions between bands is already over 1 at 0.3 eV, the lowest energy that is looked at, so no onset is given. A clear window, in which it stays under 1 just above the plasmon, is looked for only where the plasmon lies under 5 eV.", "At 633 nm, depending on the polarisation, it reflects 76% along a, 80% along b and 79% along c, a contrast of 5 points by the unrounded values.", "Between 0.5 and 5 eV, a small sphere of it in water absorbs with its most prominent peak at 4.44 eV, where its cross-section for each volume is 92 μm² per μm³ and ε is −2.9 + 5.0i for the polarisation that absorbs most. The sphere's plasmon needs ε₁ near −3.5 and a small ε₂.", "From 2.66 eV to 3.28 eV, ε₁ is negative for one polarisation and positive for another, and that is the widest of several such stretches. But to count as hyperbolic it has to be larger in size than ε₂ in both, and no such range is 0.05 eV wide. Within that stretch it comes nearest at 2.88 eV, where ε is 2.1 + 8.3i along a, −2.4 + 7.7i along b and −2.5 + 7.3i along c."]}, "run_times": {"this_property": ["r²SCAN single point with independent-particle optics (12 atoms, 256 k-points, 214 bands, k·p interpolation between the k-points): 3.5 min on 4 vCPUs (AMD EPYC)."]}}